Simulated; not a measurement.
{"formula": "CaLa3Bi4", "space_group": "Pm-3m", "property": "orbital make-up of the electronic states", "method": {"name": "r²SCAN+rVV10, with Löwdin's projections of the states", "program": "our DFT code", "known_error": "In our tests on 61 crystals, our DFT code and VASP agreed within 0.05 eV on a centre and 1 point on a share nine times in ten, but another choice of orbitals often changes a share by 10 to 60% of itself, and typically moves a centre by 0.1 eV, or by 0.3 for an early metal's d and 0.7 for a metal's p."}, "notes": ["Our DFT code projects the states on free atoms' orbitals, made orthogonal by Löwdin's method, and our own script averages over energy, so counts and shares are approximate.", "A shell's centre is the mean energy of the middle 80% of its filled states, over all its element's atoms, and its marks are the means around their 10% and 90% points. Its count includes its share of the bonds, so a formally empty shell has one too.", "Energies are from the Fermi level, and states are counted down to −12 eV, or −17 for La 5d, Bi 6s and Bi 6p. A shell may have gaps between its marks, so its centre is a mean and needn't be a level. Weight in a distant band can pull a mark far out, and the centre too.", "Densities of states are of both spins, and are converged to about 5%, except beside narrow peaks and in dips. Those at the Fermi level are averaged over about 0.1 eV, so beside a steep edge they take in its tail.", "The rest of the states lies in shells that aren't named, such as most elements' outer s, or in no orbital, as between the atoms. Most metals' empty p shells aren't projected on, so their neighbours' counts and shares take in part of that weight.", "The empty d shell of Ca is projected on for the shares, and not for the counts.", "The d shells of Ca and La are wide enough to take in part of the neighbours' states, so their weight in the filled states and at the Fermi level can be too high.", "The f shell of La is empty in the free atom, so its count is mixed in from other states, and its weight in the filled states and at the Fermi level depends much on the projection.", "These states are calculated without spin–orbit coupling, which would split Bi 6p."], "caution": "The crystal's structure or ground state is in some doubt; see the notes after the results.", "structure": {"cell": {"a": 6.596}, "sites": [["Ca", "1a", 0, 0, 0], ["La", "3c", 0, 0.5, 0.5], ["Bi", "1b", 0.5, 0.5, 0.5], ["Bi", "3d", 0.5, 0, 0]], "relaxed_in": "r²SCAN+rVV10", "starting_structure": "a calculated one from the Alexandria database"}, "values": {"filled_shells": {"La 5d": {"electrons_per_atom": 2.0, "centre_eV": null, "lower_mark_eV": null, "upper_mark_eV": -0.4}, "La 4f": {"electrons_per_atom": 0.2, "centre_eV": -0.68, "lower_mark_eV": -3.1, "upper_mark_eV": -0.1}, "Bi 6s": {"electrons_per_atom": 1.7, "centre_eV": -9.74, "lower_mark_eV": -10.1, "upper_mark_eV": -9.5}, "Bi 6p": {"electrons_per_atom": 4.0, "centre_eV": -1.17, "lower_mark_eV": -2.3, "upper_mark_eV": -0.2}}, "states_at_the_fermi_level_per_eV_per_atom": 0.57, "mean_states_per_eV_per_atom_in_ranges_from_the_fermi_level": {"−1.5 to 0 eV": 1.3, "−0.3 to 0 eV": 1.19, "0 to 0.3 eV": 0.31, "0 to 1.5 eV": 0.18}, "shares_at_the_fermi_level_percent": {"Bi 6p": 69, "La 5d": 16, "La 4f": 7, "Ca 3d": 6, "the rest": 2}, "states_at_the_fermi_level_per_eV_per_atom_of_its_element": {"Ca 3d": 0.26, "La 5d": 0.25, "La 4f": 0.1, "Bi 6s": 0.002, "Bi 6p": 0.79}}, "ground_state": {"method": "r²SCAN+rVV10", "program": "our DFT code", "energy_above_hull_meV_per_atom": 65, "magnetic_order": "none"}, "notes_on_the_results": {"notes": ["Part of La 5d lies far down, among the s bands, which pull its lower mark down to −7.0 eV, and can pull its centre too, which comes out at −1.51 eV, so neither is given as a value.", "Within 1.5 eV of the Fermi level the density of states, per eV and atom and averaged over about 0.1 eV, is highest (2.05) at −1.20 eV. It stays above half of that from −1.38 to −0.08 eV. Within 1.5 eV of the Fermi level it is lowest (0.029) at +0.70 eV.", "The remaining notes are on the crystal's structure and ground state.", "Spin–orbit coupling takes the ground state's density of states at the Fermi level from 0.57 to 0.37 per eV per atom. So large a change may come from a sharp peak, and is then unreliable."]}, "run_times": {"this_property": ["Our DFT code, r²SCAN+rVV10 single point with density of states, 2 runs (8 atoms, 6×6×6 k-mesh, 10×10×10 k-mesh for the density of states): 38 to 39 s each on 4 vCPUs (AMD EPYC).", "Of these, the runs added for the analysis of the shells (methods run: r²SCAN+rVV10) used 2.6 vCPU-minutes.", "Of these, the runs added for the analysis of the Fermi level (methods run: r²SCAN+rVV10) used 2.5 vCPU-minutes.", "A calculation may also rest on runs that weren't added for it."]}}